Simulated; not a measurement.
{"formula": "Ag2RhF6", "space_group": "P4_2/mnm", "property": "magnetocrystalline anisotropy and orbital moments", "method": {"name": "r²SCAN with spin–orbit coupling, by second variation with a local stand-in for r²SCAN's exchange–correlation kernel in the spins' response", "program": "dft", "known_error": "On 20 ferromagnetic metals in our tests, given their measured structures and orders, it had the measured easy direction for 15 and the anisotropy constant within a factor of two for 10, but another order can reverse its sign."}, "notes": ["These values belong to the calculated collinear order, which may well not be the real one, and another order would have others.", "The finest k-mesh has 1,152 points, with 150 empty bands and a smearing of 0.1 eV.", "An element's sites are numbered as they come in the structure.", "The remaining notes are on the crystal's structure and ground state.", "Without a U, r²SCAN can turn an insulating oxide or halide with moments into a metal.", "r²SCAN can give a metal moments that are too large, or that the real one lacks, and can choose the wrong order."], "caution": "The crystal's structure or ground state is in some doubt; see the notes after the results.", "structure": {"cell": {"a": 5.062, "c": 10.425}, "sites": [["Ag", "4e", 0, 0, 0.3369], ["Rh", "2a", 0, 0, 0], ["F", "4f", 0.2708, 0.2708, 0], ["F", "8j", 0.3196, 0.3196, 0.3592]], "relaxed_in": "r²SCAN", "starting_structure": "a calculated one from the Open Quantum Materials Database"}, "values": {"anisotropy_constant_MJ_per_m3": null}, "ground_state": {"method": "r²SCAN", "program": "dft", "energy_above_hull_meV_per_atom": 0, "magnetic_order": "ferromagnetic"}, "notes_on_the_results": {"notes": ["None of the figures below is given as a value, since it is an oxide or a halide that comes out as a metal, which is often false and then spoils the anisotropy.", "Spin–orbit coupling is added to the collinear state by second variation. In r²SCAN the spin moments within atomic spheres are Ag 0.14, Rh 0.36, F1 0.05, F2 0.04 μB. The net spin moment gives μ₀M = 0.09 T.", "The spins come out lying in the plane at right angles to c. Along c they cost 1.76 meV per magnetic atom more, so K = −2.11 MJ/m³, to within about 0.94 from the k-points and their smearing.", "Orbital moments within atomic spheres, in second variation, with the spins along c and then along a, and positive where parallel to the atom's spin: Ag 0.042 and 0.028; Rh 0.029 and 0.118; F1 0.000 and 0.008; F2 0.000 and 0.002 μB.", "The remaining notes are on the crystal's structure and ground state.", "The ground state leaves out spin–orbit coupling, which is strong on Rh, and can change or remove the moments, and with them the order and any gap."]}, "run_times": {"this_property": ["r²SCAN single point with force-theorem magnetic anisotropy, 2 runs (18 atoms, 144 k-points, spin-polarised): 49 s and 1.7 min (1,152-point k-mesh for the non-self-consistent bands) on 16 vCPUs (AMD EPYC).", "pymatgen, Ewald sums of magnetic dipoles: 1 s on 4 vCPUs (AMD EPYC).", "Together these used 40 vCPU-minutes."]}}